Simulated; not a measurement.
{"formula": "Cu2CoCl5", "space_group": "Cm", "property": "band gap", "method": {"name": "HSE06, without phonons or spin–orbit coupling", "program": "dft", "known_error": "In our tests HSE06 left no gap in two magnets that are measured to have one of about 1 eV or more."}, "notes": ["The calculation keeps the crystal's symmetry, so it could miss a gap that needs orbitals or charges to order, or atoms to pair.", "The remaining notes are on the crystal's structure and ground state.", "r²SCAN binds monovalent Cu in halides too weakly against divalent Cu and the metal, by 0.3 to 0.5 eV for each Cu atom in our tests against measurement. So it makes the real CuCl, CuBr and CuI unstable, and halides with less Cu too stable.", "r²SCAN+U+rVV10 can choose the wrong magnetic order, or give one to a crystal that really has none."], "caution": "The crystal's structure or ground state is in some doubt; see the notes after the results.", "values": {"band_gap_eV": 0.0, "sizes_of_the_largest_moments_within_atomic_spheres_μB": {"Co": 2.62, "Cu": 0.35, "Cl": 0.12}}, "structure": {"cell": {"a": 9.731, "b": 7.701, "c": 5.673, "beta": 125.51}, "sites": [["Cu", "4b", 0, 0.227, 0], ["Co", "2a", 0.1977, 0, 0.5832], ["Cl", "2a", 0.1832, 0, 0.9763], ["Cl", "2a", 0.5164, 0, 0.8671], ["Cl", "2a", 0.9172, 0, 0.1637], ["Cl", "4b", 0.2321, 0.2879, 0.5136]], "relaxed_in": "r²SCAN+U+rVV10 (U = 2.3 eV on Co)", "starting_structure": "a calculated one from the Alexandria database"}, "ground_state": {"method": "r²SCAN+U+rVV10", "program": "dft", "energy_above_hull_meV_per_atom": 97, "band_gap_eV": 0.0, "magnetic_order": "antiferromagnetic", "kind_of_order_is_decided_in_this_method": false}, "notes_on_the_results": {"notes": ["The bands touch, cross or nearly do, so any gap is under 0.05 eV.", "The band edges aren't followed once the gap has closed, so how far the bands overlap or have crossed is unknown.", "The remaining notes are on the crystal's structure and ground state.", "The crystal's relaxation moved far from the starting structure.", "The crystal's strongest bonds, judged by their lengths, formed layers before its relaxation, and now form a three-dimensional network.", "The magnetic order is undecided, since the lowest states are too close to rank with confidence.", "The crystal comes out as a metal with its U, which suits insulators: a U favours moments, and an order of charges or orbitals that would open a gap can be missed."]}, "run_times": {"this_property": ["HSE06 single point with band energies (16 atoms, 48 k-points, bands at 9 k-points, spin-polarised): 9.3 min on 16 vCPUs (Intel Xeon).", "HSE06 single point with band energies (16 atoms, 48 k-points, bands at 9 k-points, spin-polarised): 1.9 min on 32 vCPUs (Intel Xeon).", "PBEsol+U single point, 2 runs (16 atoms, 9 k-points, spin-polarised): 13 to 27 s each on 4 vCPUs (Intel Xeon).", "PBEsol+U search for the lowest filling of the orbitals (16 atoms, 9 k-points, spin-polarised, light settings): 87 s on 4 vCPUs (Intel Xeon).", "Together these used 3.6 vCPU-hours."]}}